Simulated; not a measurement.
{"formula": "CuCo2(AsO4)2", "space_group": "P-1", "property": "infrared spectrum", "method": {"name": "r²SCAN+U (U = 2.3 eV on Co), from the harmonic vibrations at Γ and the Born charges, with those charges from Berry phases, and with the electronic permittivity in HSE06", "program": "dft", "known_error": "In our tests of r²SCAN on 200 measured infrared and Raman lines of 41 crystals, half of the frequencies were within 1.6% and nine in ten within 7%, soft ones worst, but no intensity was compared with a measurement; none of those tests was on a magnet."}, "notes": ["In our tests HSE06's electronic permittivity was 5% below the measured one in MnO, and 7 to 25% below PBEsol+U's in four oxides.", "By symmetry, the optical modes are 18Ag, seen in Raman spectra alone; and 18Au, seen in infrared spectra alone.", "Only a few kinds of bond are examined in naming a mode's motion, so it may also stretch others.", "The lines are at their harmonic, transverse frequencies. Stability away from Γ wasn't calculated. Intensities are areas, averaged over directions and for a mole of the formula as it's written. A relative one has the largest as 100, and is null where symmetry forbids the line. Only the main shares of the kinetic energy are given.", "The remaining notes are on the crystal's structure and ground state.", "r²SCAN+U can choose the wrong magnetic order, or give one to a crystal that really has none."], "caution": "The crystal's structure or ground state is in some doubt; see the notes after the results.", "structure": {"cell": {"a": 5.038, "b": 5.325, "c": 6.673, "alpha": 70.48, "beta": 86.47, "gamma": 68.42}, "sites": [["Cu", "1a", 0, 0, 0], ["Co", "2i", 0.2774, 0.2358, 0.3226], ["As", "2i", 0.3655, 0.3575, 0.7837], ["O", "2i", 0.1402, 0.6907, 0.6595], ["O", "2i", 0.2336, 0.2054, 0.0147], ["O", "2i", 0.3108, 0.6323, 0.1629], ["O", "2i", 0.405, 0.1521, 0.6281]], "relaxed_in": "r²SCAN+U (U = 2.3 eV on Co)", "starting_structure": "a calculated one from the Open Quantum Materials Database"}, "values": {"infrared_active_lines": 18, "strongest_line_cm-1": 768, "its_intensity_km_per_mol": 1239, "total_intensity_km_per_mol": 6667, "highest_polar_longitudinal_frequency_cm-1": 911, "lines": [{"frequency_cm-1": 102, "symmetry": "Ag", "relative_intensity": null, "raman_active": true, "kinetic_energy": "O 45%, Co 27%, As 27%"}, {"frequency_cm-1": 112, "symmetry": "Au", "relative_intensity": 0, "raman_active": false, "kinetic_energy": "Cu 70%, O 18%"}, {"frequency_cm-1": 124, "symmetry": "Ag", "relative_intensity": null, "raman_active": true, "kinetic_energy": "Co 63%, As 22%"}, {"frequency_cm-1": 159, "symmetry": "Ag", "relative_intensity": null, "raman_active": true, "kinetic_energy": "O 47%, Co 30%, As 24%"}, {"frequency_cm-1": 160, "symmetry": "Ag", "relative_intensity": null, "raman_active": true, "kinetic_energy": "As 44%, Co 28%, O 28%", "motion": "shifts AsO₄ groups"}, {"frequency_cm-1": 168, "symmetry": "Au", "relative_intensity": 5, "raman_active": false, "kinetic_energy": "O 60%, Cu 22%, Co 16%"}, {"frequency_cm-1": 184, "symmetry": "Ag", "relative_intensity": null, "raman_active": true, "kinetic_energy": "O 80%", "motion": "turns AsO₄ groups"}, {"frequency_cm-1": 186, "symmetry": "Au", "relative_intensity": 8, "raman_active": false, "kinetic_energy": "Co 50%, O 19%, As 17%"}, {"frequency_cm-1": 199, "symmetry": "Au", "relative_intensity": 6, "raman_active": false, "kinetic_energy": "Co 43%, Cu 28%, O 27%"}, {"frequency_cm-1": 213, "symmetry": "Ag", "relative_intensity": null, "raman_active": true, "kinetic_energy": "Co 44%, O 37%, As 19%"}, {"frequency_cm-1": 233, "symmetry": "Au", "relative_intensity": 21, "raman_active": false, "kinetic_energy": "O 55%, Co 29%, Cu 16%"}, {"frequency_cm-1": 241, "symmetry": "Au", "relative_intensity": 9, "raman_active": false, "kinetic_energy": "O 38%, Cu 33%"}, {"frequency_cm-1": 248, "symmetry": "Au", "relative_intensity": 21, "raman_active": false, "kinetic_energy": "O 58%, Cu 19%, Co 19%"}, {"frequency_cm-1": 249, "symmetry": "Ag", "relative_intensity": null, "raman_active": true, "kinetic_energy": "Co 49%, O 40%"}, {"frequency_cm-1": 280, "symmetry": "Ag", "relative_intensity": null, "raman_active": true, "kinetic_energy": "O 46%, As 36%, Co 18%"}, {"frequency_cm-1": 281, "symmetry": "Au", "relative_intensity": 10, "raman_active": false, "kinetic_energy": "O 79%", "motion": "bends AsO₄ groups"}, {"frequency_cm-1": 314, "symmetry": "Au", "relative_intensity": 3, "raman_active": false, "kinetic_energy": "As 36%, O 36%, Co 18%"}, {"frequency_cm-1": 336, "symmetry": "Au", "relative_intensity": 3, "raman_active": false, "kinetic_energy": "O 42%, As 31%, Cu 22%"}, {"frequency_cm-1": 341, "symmetry": "Ag", "relative_intensity": null, "raman_active": true, "kinetic_energy": "O 81%", "motion": "bends AsO₄ groups"}, {"frequency_cm-1": 376, "symmetry": "Ag", "relative_intensity": null, "raman_active": true, "kinetic_energy": "O 63%, Co 20%, As 16%"}, {"frequency_cm-1": 409, "symmetry": "Ag", "relative_intensity": null, "raman_active": true, "kinetic_energy": "O 94%", "motion": "bends AsO₄ groups"}, {"frequency_cm-1": 411, "symmetry": "Au", "relative_intensity": 41, "raman_active": false, "kinetic_energy": "O 80%", "motion": "stretches Co–O"}, {"frequency_cm-1": 450, "symmetry": "Ag", "relative_intensity": null, "raman_active": true, "kinetic_energy": "O 90%", "motion": "bends AsO₄ groups"}, {"frequency_cm-1": 475, "symmetry": "Au", "relative_intensity": 41, "raman_active": false, "kinetic_energy": "O 86%", "motion": "bends AsO₄ groups"}, {"frequency_cm-1": 503, "symmetry": "Au", "relative_intensity": 66, "raman_active": false, "kinetic_energy": "O 86%", "motion": "bends AsO₄ groups"}, {"frequency_cm-1": 509, "symmetry": "Ag", "relative_intensity": null, "raman_active": true, "kinetic_energy": "O 91%", "motion": "bends AsO₄ groups"}, {"frequency_cm-1": 521, "symmetry": "Ag", "relative_intensity": null, "raman_active": true, "kinetic_energy": "O 95%", "motion": "bends AsO₄ groups"}, {"frequency_cm-1": 560, "symmetry": "Au", "relative_intensity": 30, "raman_active": false, "kinetic_energy": "O 85%", "motion": "bends AsO₄ groups"}, {"frequency_cm-1": 755, "symmetry": "Ag", "relative_intensity": null, "raman_active": true, "kinetic_energy": "O 85%", "motion": "stretches As–O antisymmetrically"}, {"frequency_cm-1": 756, "symmetry": "Au", "relative_intensity": 78, "raman_active": false, "kinetic_energy": "O 85%", "motion": "stretches As–O antisymmetrically"}, {"frequency_cm-1": 768, "symmetry": "Au", "relative_intensity": 100, "raman_active": false, "kinetic_energy": "O 83%, As 17%", "motion": "stretches As–O antisymmetrically"}, {"frequency_cm-1": 787, "symmetry": "Ag", "relative_intensity": null, "raman_active": true, "kinetic_energy": "O 90%", "motion": "stretches As–O"}, {"frequency_cm-1": 802, "symmetry": "Au", "relative_intensity": 32, "raman_active": false, "kinetic_energy": "O 94%", "motion": "stretches As–O"}, {"frequency_cm-1": 829, "symmetry": "Ag", "relative_intensity": null, "raman_active": true, "kinetic_energy": "O 86%", "motion": "stretches As–O antisymmetrically"}, {"frequency_cm-1": 855, "symmetry": "Au", "relative_intensity": 63, "raman_active": false, "kinetic_energy": "O 84%, As 16%", "motion": "stretches As–O antisymmetrically"}, {"frequency_cm-1": 863, "symmetry": "Ag", "relative_intensity": null, "raman_active": true, "kinetic_energy": "O 87%", "motion": "stretches As–O"}]}, "ground_state": {"method": "r²SCAN+U", "program": "dft", "energy_above_hull_meV_per_atom": 0, "magnetic_order": "antiferromagnetic"}, "notes_on_the_results": {"notes": ["The Born charges, as means over directions and each element's atoms, are 1.89 for Cu, 2.36 for Co, 3.63 for As and −1.73 for O. A line's dipole needn't follow from the mean Born charges, since their principal values run from 0.95 to 2.57 for Cu and from −2.68 to −0.99 for O.", "The remaining notes are on the crystal's structure and ground state.", "The crystal has moments on Cu, which has no U, and in our tests on such compounds the gap in r²SCAN+U was typically a third of HSE06's."]}, "run_times": {"this_property": ["r²SCAN+U finite-difference Γ-point phonons with their ground state (26 atoms, 50 k-points, spin-polarised): 13 min on 16 vCPUs (AMD EPYC).", "r²SCAN+U single point with Berry-phase polarisation, 40 runs (26 atoms, 108 k-points, spin-polarised): 21 s to 3.3 min each on 16 vCPUs, summing to 53 min.", "HSE06 single point (26 atoms, 16 k-points, spin-polarised): 10 min on 16 vCPUs (AMD EPYC).", "HSE06 DFPT permittivity and Born charges with their ground state (26 atoms, 16 k-points, further k-points of its own for the field's response, spin-polarised): 7.0 min on 32 vCPUs (AMD EPYC).", "Together these used 24 vCPU-hours."]}}